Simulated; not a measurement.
{"formula": "MgPdPt2O6", "space_group": "Cmmm", "property": "elastic stiffness", "method": {"name": "r²SCAN, from the stresses under strains of about 1% with the atoms relaxed, at 0 K", "program": "dft", "known_error": "In our tests of r²SCAN on semiconductors and insulators without moments, the bulk modulus was typically 6% from the measured one (167 crystals), and the shear modulus 4%, mostly too high (57)."}, "notes": ["The constants are the independent ones, in Voigt's notation, with x along a and y in the plane of a and b.", "The first three moduli are a polycrystal's, as Hill's means of Reuss's and Voigt's bounds, and they give the sound speeds and the Debye temperature. The hydrostatic bulk modulus is a single crystal's, in the limit of zero pressure. The minimum conductivity is Cahill's estimate of what vibrations alone would carry in the same solid fully disordered, at high temperature, and isn't the crystal's.", "An elastically stable crystal can still have unstable vibrations.", "The values leave out spin–orbit coupling."], "caution": "Some of these results are doubtful; see the notes after them.", "structure": {"cell": {"a": 7.079, "b": 9.92, "c": 3.17}, "sites": [["Mg", "2a", 0, 0, 0], ["Pd", "2b", 0.5, 0, 0], ["Pt", "4f", 0.25, 0.25, 0.5], ["O", "4j", 0, 0.1482, 0.5], ["O", "8p", 0.2125, 0.3723, 0]], "relaxed_in": "r²SCAN", "starting_structure": "a calculated one from the Open Quantum Materials Database"}, "values": {"bulk_modulus_GPa": 208, "shear_modulus_GPa": 72.6, "young_modulus_GPa": 195, "poisson_ratio": 0.34, "elastically_stable": true, "elastic_constants_GPa": {"C11": 345, "C12": 142, "C13": 119, "C22": 356, "C23": 141, "C33": 367, "C44": 25.2, "C55": 68.5, "C66": 105}, "density_g_per_cm3": 9.2, "hydrostatic_bulk_modulus_GPa": 208, "bulk_modulus_bounds_GPa": [208, 208], "shear_modulus_bounds_GPa": [61.0, 84.2], "universal_anisotropy_index": 1.9, "bulk_over_shear_modulus": 2.86, "young_moduli_along_x_y_z_GPa": [275, 272, 298], "linear_compressibilities_along_x_y_z_per_TPa": [1.74, 1.49, 1.59], "longitudinal_sound_speed_km_per_s": 5.75, "transverse_sound_speed_km_per_s": 2.81, "mean_sound_speed_km_per_s": 3.16, "debye_temperature_K": 421, "minimum_lattice_thermal_conductivity_W_per_m_K": 1.3}, "ground_state": {"method": "r²SCAN", "program": "dft", "energy_above_hull_meV_per_atom": 0, "magnetic_order": "none"}, "notes_on_the_results": {"notes": ["The crystal is so anisotropic that its polycrystal's shear modulus, and what follows from that, is only a rough guide.", "The remaining notes are on the crystal's structure and ground state.", "In our tests on compounds of Rh, Ir, Pd, Pt or Au with oxygen or a halogen, so narrow a gap in r²SCAN was typically 45 to 65% narrower than HSE06's, which may itself be too wide."]}, "run_times": {"this_property": ["r²SCAN relaxation in a fixed cell for the elastic constants, 7 runs (10 atoms, 432 k-points): from 8 s (1 step) to 18 s (4 steps) on 16 vCPUs (AMD EPYC), summing to 1.8 min."]}}